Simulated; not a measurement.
{"formula": "C4H16As2N2O8", "space_group": "P2_1/c", "property": "electric field gradients and quadrupole couplings", "method": {"name": "r²SCAN+rVV10", "program": "dft", "known_error": "In our tests on 74 crystals, 83 quadrupole couplings of various elements lay typically 10% from the measured ones, and within 25% four times in five, though small ones can be far off."}, "notes": ["The gradients are for atoms at rest. Vzz is the tensor's principal value of largest size. A coupling is the size of eQVzz/h, for the isotope's tabulated quadrupole moment Q (Stone, IAEA, INDC(NDS)-0833, 2021). A site's number counts its element's sites in the structure's order.", "Our tests had no ²H, and no ¹⁴N in a molecule. Where water or a CH₃, NH₃ or NH₄ group turns, a measured coupling is an average, and can be far smaller.", "The remaining notes are on the crystal's structure and ground state.", "In a crystal of molecules, the gap in r²SCAN+rVV10 was typically 35 to 45% narrower than by G₀W₀ in our tests."], "caution": "Some of these results are doubtful; see the notes after them.", "structure": {"cell": {"a": 5.545, "b": 8.994, "c": 10.78, "beta": 93.44}, "sites": [["C", "4e", 0.1441, 0.1219, 0.456], ["C", "4e", 0.2188, 0.5389, 0.9449], ["H", "4e", 0.038, 0.1606, 0.3739], ["H", "4e", 0.0761, 0.7488, 0.9347], ["H", "4e", 0.1013, 0.1218, 0.6466], ["H", "4e", 0.2452, 0.0081, 0.0694], ["H", "4e", 0.3021, 0.1934, 0.4699], ["H", "4e", 0.3203, 0.5554, 0.8627], ["H", "4e", 0.327, 0.5751, 0.0272], ["H", "4e", 0.4843, 0.7176, 0.7254], ["As", "4e", 0.4047, 0.5655, 0.3292], ["O", "4e", 0.2633, 0.6088, 0.456], ["O", "4e", 0.2839, 0.0747, 0.1429], ["O", "4e", 0.324, 0.0954, 0.7622], ["O", "4e", 0.355, 0.7014, 0.2179], ["N", "4e", 0.0062, 0.6399, 0.9353]], "relaxed_in": "r²SCAN+rVV10", "starting_structure": "a measured one from the Crystallography Open Database"}, "values": {"sites": {"C1": {"Vzz_1e21_V_per_m2": 3.52, "asymmetry": 0.37}, "C2": {"Vzz_1e21_V_per_m2": 3.49, "asymmetry": 0.35}, "H1": {"Vzz_1e21_V_per_m2": 2.61, "asymmetry": 0.06, "isotope": "2H", "quadrupole_coupling_size_MHz": 0.181, "highest_NQR_line_MHz": 0.138}, "H2": {"Vzz_1e21_V_per_m2": 2.05, "asymmetry": 0.07, "isotope": "2H", "quadrupole_coupling_size_MHz": 0.142, "highest_NQR_line_MHz": 0.109}, "H3": {"Vzz_1e21_V_per_m2": 2.21, "asymmetry": 0.04, "isotope": "2H", "quadrupole_coupling_size_MHz": 0.153, "highest_NQR_line_MHz": 0.116}, "H4": {"Vzz_1e21_V_per_m2": 2.61, "asymmetry": 0.14, "isotope": "2H", "quadrupole_coupling_size_MHz": 0.181, "highest_NQR_line_MHz": 0.142}, "H5": {"Vzz_1e21_V_per_m2": 2.68, "asymmetry": 0.06, "isotope": "2H", "quadrupole_coupling_size_MHz": 0.185, "highest_NQR_line_MHz": 0.142}, "H6": {"Vzz_1e21_V_per_m2": 2.69, "asymmetry": 0.08, "isotope": "2H", "quadrupole_coupling_size_MHz": 0.186, "highest_NQR_line_MHz": 0.143}, "H7": {"Vzz_1e21_V_per_m2": 2.6, "asymmetry": 0.06, "isotope": "2H", "quadrupole_coupling_size_MHz": 0.18, "highest_NQR_line_MHz": 0.138}, "H8": {"Vzz_1e21_V_per_m2": 2.13, "asymmetry": 0.16, "isotope": "2H", "quadrupole_coupling_size_MHz": 0.147, "highest_NQR_line_MHz": 0.117}, "As": {"Vzz_1e21_V_per_m2": -8.77, "asymmetry": 0.88, "Vzz_axis": "at 29° to its shortest bond (to O)", "isotope": "75As", "quadrupole_coupling_size_MHz": 65.9, "highest_NQR_line_MHz": 37.0}, "O1": {"Vzz_1e21_V_per_m2": 13.3, "asymmetry": 0.25, "isotope": "17O", "quadrupole_coupling_size_MHz": 8.22, "highest_NQR_line_MHz": 2.44}, "O2": {"Vzz_1e21_V_per_m2": -12.4, "asymmetry": 0.9, "isotope": "17O", "quadrupole_coupling_size_MHz": 7.69, "highest_NQR_line_MHz": 2.07}, "O3": {"Vzz_1e21_V_per_m2": 13.2, "asymmetry": 0.35, "isotope": "17O", "quadrupole_coupling_size_MHz": 8.15, "highest_NQR_line_MHz": 2.39}, "O4": {"Vzz_1e21_V_per_m2": 12.2, "asymmetry": 0.89, "isotope": "17O", "quadrupole_coupling_size_MHz": 7.56, "highest_NQR_line_MHz": 2.03}, "N": {"Vzz_1e21_V_per_m2": -3.21, "asymmetry": 0.85, "isotope": "14N", "quadrupole_coupling_size_MHz": 1.58, "highest_NQR_line_MHz": 1.53}}}, "ground_state": {"method": "r²SCAN+rVV10", "program": "dft", "energy_above_hull_meV_per_atom": 134, "magnetic_order": "none"}, "notes_on_the_results": {"notes": ["By Löwdin's projections, As's p orbital along the axis of Vzz holds 0.68 electrons, and the two across it 0.66 each on average. These counts move charge from anions to cations, so they compare only between sites with like neighbours, and to about 0.03 electron. In our tests an imbalance of under 0.2 electron followed the gradient poorly.", "Where the asymmetry is near 1, Vzz's sign and axis say little.", "The remaining notes are on the crystal's structure and ground state.", "Its volume ends 7% smaller than in the measured structure from which it began. The calculation leaves out thermal and zero-point expansion."]}, "run_times": {"this_property": ["r²SCAN+rVV10 single point with electric field gradients (64 atoms, 84 k-points): 32 s on 16 vCPUs (Intel Xeon).", "r²SCAN+rVV10 single point (64 atoms, 84 k-points): 52 s on 16 vCPUs (Intel Xeon).", "Together these used 22 vCPU-minutes."]}}